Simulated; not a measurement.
{"formula": "VS", "space_group": "Cmcm", "property": "orbital make-up of the electronic states", "method": {"name": "r²SCAN, with Löwdin's projections of the states", "program": "our DFT code", "known_error": "In our tests on 61 crystals, our DFT code and VASP agreed within 0.05 eV on a centre and 1 point on a share nine times in ten, but another choice of orbitals often changes a share by 10 to 60% of itself, and typically moves a centre by 0.1 eV, or by 0.3 for an early metal's d and 0.7 for a metal's p."}, "notes": ["Our DFT code projects the states on free atoms' orbitals, made orthogonal by Löwdin's method, and our own script averages over energy, so counts and shares are approximate.", "A shell's centre is the mean energy of the middle 80% of its filled states, over all its element's atoms, and its marks are the means around their 10% and 90% points. Its count includes its share of the bonds, so a formally empty shell has one too.", "Energies are from the valence-band top, and states are counted down to −17 eV. A shell may have gaps between its marks, so its centre is a mean and needn't be a level. Weight in a distant band can pull a mark far out, and the centre too.", "The shares of the highest filled and the lowest empty state are means over any states that are degenerate with them. Those within 0.3 eV can differ, since a flatter band nearby can outweigh that state.", "The rest of the states lies in shells that aren't named, such as most elements' outer s, or in no orbital, as between the atoms. Most metals' empty p shells aren't projected on, so their neighbours' counts and shares take in part of that weight.", "The remaining notes are on the crystal's structure and ground state.", "The crystal's structure is within 0.1 Å of space group P6_3/mmc.", "r²SCAN can choose the wrong magnetic order, or give one to a crystal that really has none."], "caution": "The crystal's structure or ground state is in some doubt; see the notes after the results.", "values": {"filled_shells": {"V 3d": {"electrons_per_atom": 3.8, "centre_eV": -1.59, "lower_mark_eV": -5.2, "upper_mark_eV": -0.2}, "S 3p": {"electrons_per_atom": 4.8, "centre_eV": -4.56, "lower_mark_eV": -6.3, "upper_mark_eV": -2.7}}, "shares_within_0.3_eV_of_the_valence_band_top_percent": {"V 3d": 86, "S 3p": 12, "the rest": 2}, "shares_within_0.3_eV_of_the_conduction_band_bottom_percent": {"V 3d": 90, "S 3p": 4, "the rest": 6}, "shares_of_the_highest_filled_state_percent": {"V 3d": 89, "S 3p": 9, "the rest": 2}, "shares_of_the_lowest_empty_state_percent": {"V 3d": 92, "S 3p": 3, "the rest": 5}}, "structure": {"cell": {"a": 3.483, "b": 6.154, "c": 5.848}, "sites": [["V", "4a", 0, 0, 0], ["S", "4c", 0, 0.3296, 0.25]], "relaxed_in": "r²SCAN", "starting_structure": "a measured one from the Crystallography Open Database"}, "ground_state": {"method": "r²SCAN", "program": "our DFT code", "energy_above_hull_meV_per_atom": 0, "magnetic_order": "antiferromagnetic"}, "notes_on_the_results": {"notes": ["The remaining notes are on the crystal's structure and ground state.", "Its volume ends 11% larger than in the measured structure from which it began, which is beyond the usual error.", "The crystal's relaxation began in space group Pnma with 8 atoms in the primitive cell, and ended within 0.03 Å of the higher symmetry of space group Cmcm.", "In its magnetic order, a distortion shifts atoms by up to 0.09 Å, which is averaged out in the structure that is given.", "Without a U, the gap in r²SCAN of a compound with moments on an open d shell can be several times too narrow."]}, "run_times": {"this_property": ["Our DFT code, r²SCAN single point with density of states (16 atoms, 80 k-points, 720-point k-mesh for the density of states, spin-polarised): 17 s on 16 vCPUs (AMD EPYC)."]}}